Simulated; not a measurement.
{"formula": "LiPF6", "space_group": "R-3", "property": "spin–orbit splittings at the band edges", "method": {"name": "r²SCAN with spin–orbit coupling", "program": "dft", "known_error": "In our tests on 11 semiconductors with no atom heavier than tellurium, r²SCAN's split-off energies were typically 5% under the measured ones (in Carrier and Wei, arXiv:cond-mat/0403409), while its gaps are usually too narrow, and its spin splittings have had only one test against measurement (Sakano et al., arXiv:1205.3005)."}, "notes": ["The bands, and so the gap, were made self-consistent with spin–orbit coupling, with no atom moved.", "The crystal has an inversion, which with time reversal keeps every level twofold, so no band's spins are split.", "The remaining notes are on the crystal's structure and ground state.", "The gap of a halide in r²SCAN is typically 25 to 35% too narrow, by our tests."], "values": {"r²SCAN_gap_without_the_coupling_eV": 9.24, "r²SCAN_gap_with_the_coupling_eV": 9.23, "valence_top_at": "Γ", "conduction_bottom_at": "Γ", "valence_spin_splitting_meV": 0, "valence_spin_splitting_coefficient_α_eV_Å": 0, "conduction_spin_splitting_meV": 0, "conduction_spin_splitting_coefficient_α_eV_Å": 0}, "structure": {"cell": {"a": 4.843, "c": 12.631}, "sites": [["Li", "3a", 0, 0, 0], ["P", "3b", 0, 0, 0.5], ["F", "18f", 0.0418, 0.4189, 0.2405]], "relaxed_in": "r²SCAN", "starting_structure": "a calculated one from the Materials Project"}, "ground_state": {"method": "r²SCAN", "program": "dft", "energy_above_hull_meV_per_atom": 0, "magnetic_order": "none"}, "notes_on_the_results": {"notes": ["Without the coupling, the valence edge at Γ has three levels within 297 meV. With it, the second pair of levels there lies 23 meV lower than the first, and the third 310 meV lower. The closest fit to one threefold level has a split-off energy of 37 meV. That doesn't count as a value, since unrelated levels can fit so small an energy by chance.", "Without the coupling, the conduction edge isn't a threefold level that lies clear of the other bands, so it gets no split-off energy."]}, "run_times": {"this_property": ["r²SCAN+SOC single point with band energies (8 atoms, 5×5×5 k-mesh, with a search for the band edges over many further k-points): 6 s on 16 vCPUs (AMD EPYC)."]}}